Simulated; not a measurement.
{"property": "hyperfine couplings of a paramagnetic defect, as ESR and ENDOR would see them", "host": "β-Ga₂O₃", "formula": "Ga2O3", "defect": "Ca on a site of Ga next to Sn on a site of Ga", "symbol": "Ca_Ga–Sn_Ga", "charge": 1, "spin_S": "1/2", "lies_on": "site 2 of Ga's 2 kinds (6 O at a mean 2.00 Å in the crystal) and site 2 of Ga's 2 kinds (6 O at a mean 2.00 Å in the crystal)", "method": "Every coupling is calculated by DFT, and not measured, in the plane-wave PAW program VASP 6.6.1 (a patched build), with the tensors as in Szász, Hornos, Marsman and Gali (Phys. Rev. B 88, 075202). Each is under its method's name: the screened hybrid HSE06; DD-PBE0, an unscreened hybrid with a share of 1/ε∞ = 0.265 of exact exchange (with ε∞ from r²SCAN in our DFT code); the meta-GGA r²SCAN; or the GGA PBEsol. With less exact exchange a trapped carrier tends to spread further. The cell has 170 sites, on r²SCAN's lattice from our DFT code, with the Γ point alone, a cutoff of 405 eV and the PAW files Ca_sv_GW, Ga_d_GW, O and Sn_d_GW. The starting structure and the spin came from an earlier search over sites, shapes and spins, in r²SCAN and HSE06 in our DFT code. HSE06 relaxed it at that spin, aiming at forces under 0.05 eV/Å. Each method was then made self-consistent at that one structure and spin, from HSE06's orbitals. The contact term includes VASP's perturbative term for the core's polarisation at O, which VASP finds with a GGA's potential in every method. It leaves out the frozen core's polarisation at Ca, Ga and Sn. The calculation is scalar-relativistic, with no spin–orbit coupling, and so has no g shift and no orbital term. It has no vibrations either. Nuclear spins, moments and abundances are from EasySpin's table, after Stone (IAEA INDC(NDS)-0658 and 0650).", "lab_check": "For nuclei other than transition-metal guests' own, the method passed its check against 73 measured couplings of 45 centres: HSE06's median error in a coupling's size was 7%, with 65 within 30%. DD-PBE0's was 7%, r²SCAN's 10% and PBEsol's 19%. HSE06's median error in 16 measured quadrupole couplings' sizes was 8%, and 58 of 71 centres had the point group of their source's model. Signs weren't checked, and many of the measured values were read from abstracts or from others' tables. Another 8 measured centres have no finished calculation.", "known_error": "In tests in HSE06 on a few centres, the largest coupling of the atom with the most spin changed by up to 7% in a cell twice as large (5 centres, in SiC, AlN, Si₃N₄ and HfO₂), by up to 3% with a higher cutoff and finer grids (9 centres), and by under 1% when relaxed further (10). In the first two of those tests, weaker couplings changed by up to 11% and 6%. All of those were at the Γ point. For five more centres in smaller cells of InGaZnO₄, In₂O₃ and ZnO, three of them at a mean-value point, the higher cutoff and finer grids changed none by over 4%. In narrower gaps the spin reaches further, and the errors are larger: for Se⁺ in Si, in PBEsol, 512 sites on a mesh changed the nearest Si's coupling by about 20%, and a weaker one by over a factor of two. Each PAW file was tested on a few small radicals or free ions, against all-electron X2C in PySCF in the same functional, with the coupling's operator by our own code. Each isotope below has VASP's error in a for the worst test with s-like spin, and for the worst with pure p or d spin, whose a comes from polarisation alone, where there was such a test. Those errors are percentages of the all-electron HSE06 value, and a positive one lies on the side away from zero. With p or d spin, much of r²SCAN's and PBEsol's difference from HSE06 in a is this error in the core's treatment, so b and the atoms' spins compare the functionals more fairly. The field gradients weren't tested in that way. Quadrupole couplings of B, Zn, Ga, Ge and In may be somewhat off. Searching 61 defects again, with three times the random moves, found a lower state at 7 of their 183 stable charges (4%).", "definitions": "Couplings are for H = S·A·I, with the state's whole spin S, and include the sign of the isotope's magnetic moment. The isotropic part a is the contact term. The axial part b is half of the dipolar principal value of largest size, so an axial tensor has a + 2b along its axis and a − b across it. At g = 2, 28.0 MHz splits a line by 1 mT. Vzz is the electric field gradient's principal value of largest size, and η is |Vxx − Vyy|/|Vzz|. In the methods other than HSE06, b and Vzz are from the principal values whose axes lie nearest to HSE06's. An atom's spin is the net spin, in electrons, of all the space that is nearer to it than to any other atom, so a vacancy's is shared among its neighbours. The parts by angular momentum are those within its PAW sphere, which misses much of a diffuse orbital and can take in some of a neighbour's. Places are in Å from the defect's middle. They and the axes are in the Cartesian frame of the primitive cell below. A small v is a vacancy.", "structure_in_HSE06": {"in_words": "One Ca lies on a 6-fold site of Ga, with 6 O at 2.12 to 2.32 Å. One Sn lies on a 6-fold site of Ga, with 6 O at 2.02 to 2.10 Å. Those two atoms are 3.22 Å apart.", "atoms_as_element_x_y_z_spin": ["Ca -0.90 -0.76 -1.10 0.00", "Sn 0.90 0.76 1.10 0.00", "O 2.88 0.76 1.49 0.00", "O 0.57 2.35 2.30 0.00", "O 0.52 -0.82 2.31 0.00", "O -1.04 0.91 0.48 0.00", "O 1.21 -0.81 -0.23 0.00", "O 1.08 2.33 -0.30 0.00", "O -3.01 -0.76 -1.39 0.00", "O -0.39 1.02 -2.25 0.00", "O -0.44 -2.62 -2.37 0.84", "O -0.97 -2.46 0.47 0.00"]}, "spin_on_all_atoms_by_element": {"HSE06": {"Ca": 0.0, "Ga": -0.02, "O": 1.02, "Sn": 0.0}, "DD-PBE0": {"Ca": 0.0, "Ga": -0.01, "O": 1.01, "Sn": 0.0}, "r²SCAN": {"Ca": 0.0, "Ga": -0.02, "O": 1.02, "Sn": 0.0}, "PBEsol": {"Ca": 0.0, "Ga": -0.01, "O": 1.01, "Sn": 0.0}}, "isotopes": {"¹¹⁹Sn": {"I": "1/2", "γ/2π_MHz/T": -15.966, "natural_abundance_percent": 8.59, "tests_on_radicals": {"with s-like spin": {"all_electron_a_in_HSE06_MHz": -4108, "VASP's_error_percent": {"HSE06": -2, "r²SCAN": -3, "PBEsol": 4}}, "with pure p spin": {"all_electron_a_in_HSE06_MHz": -1134, "VASP's_error_percent": {"HSE06": -9, "r²SCAN": -22, "PBEsol": 8}}, "VASP's_error_in_b_in_HSE06_percent": 0}}, "⁴³Ca": {"I": "7/2", "γ/2π_MHz/T": -2.869, "Q_barn": -0.0408, "natural_abundance_percent": 0.135, "tests_on_radicals": {"with s-like spin": {"all_electron_a_in_HSE06_MHz": -299, "VASP's_error_percent": {"HSE06": 2, "r²SCAN": 3, "PBEsol": 3}}, "VASP's_error_in_b_in_HSE06_percent": -3}}, "¹⁷O": {"I": "5/2", "γ/2π_MHz/T": -5.774, "Q_barn": -0.0256, "natural_abundance_percent": 0.038, "tests_on_radicals": {"with s-like spin": {"all_electron_a_in_HSE06_MHz": -275, "VASP's_error_percent": {"HSE06": 3, "r²SCAN": 15, "PBEsol": 6}}, "with pure p spin": {"all_electron_a_in_HSE06_MHz": -58.8, "VASP's_error_percent": {"HSE06": 5, "r²SCAN": 69, "PBEsol": 19}}, "VASP's_error_in_b_in_HSE06_percent": 2}}, "⁶⁹Ga": {"I": "3/2", "γ/2π_MHz/T": 10.248, "Q_barn": 0.171, "natural_abundance_percent": 60.108, "tests_on_radicals": {"with s-like spin": {"all_electron_a_in_HSE06_MHz": 1783, "VASP's_error_percent": {"HSE06": -1, "r²SCAN": -3, "PBEsol": 0}}, "with pure p spin": {"all_electron_a_in_HSE06_MHz": -310, "VASP's_error_percent": {"HSE06": 22, "r²SCAN": 31, "PBEsol": 5}}, "VASP's_error_in_b_in_HSE06_percent": -2}}}, "about_the_shells": "No symmetry was imposed on the runs. The approximate point group has those of the crystal's operations that keep the nearby atoms within 0.07 Å (0.2 Å in a flexible network, if its bonds match), and the main spins and their couplings within 15%, in HSE06 or on a mesh if one was run. Spins and tensors are averaged over it, since the supercell and its k-point often have less symmetry than the defect. Where they split like nuclei by more than that, the group found is too low. A shell is the nuclei of one element that lie about as far from the defect's middle and whose principal values match within about 5% of the largest, by symmetry or by chance. Its values are their mean, and its place, neighbours and axis are those of one of them. Only the defect's own atoms, those with the most spin and the most strongly coupled are given, and none that lies nearly as close to the defect's image in the next cell. The values are for one frozen structure, whose spin can be gathered on fewer atoms than ESR finds. A real centre that hops or tunnels between like distortions shows their average, and one on another of the host's sites may differ.", "approximate_point_group": "C1", "shells": [{"nucleus": "¹¹⁹Sn", "count": 1, "role": "the defect's own", "place_Å": "0.90 0.76 1.10", "from_the_nearest_atom_with_the_most_spin_Å": 5.03, "neighbours": "6 O at 2.02 to 2.10 Å", "spin_on_each_atom": {"HSE06": 0.0, "DD-PBE0": 0.0, "r²SCAN": 0.0, "PBEsol": 0.0}, "isotropic_a_MHz": {"HSE06": 3.24, "DD-PBE0": 3.08, "r²SCAN": 5.0, "PBEsol": 5.18}, "axial_b_MHz": {"HSE06": -0.3, "DD-PBE0": -0.31, "r²SCAN": -0.25, "PBEsol": -0.17}, "principal_values_in_HSE06_MHz": [3.57, 3.52, 2.63], "axis_of_b_in_HSE06": "0.10 0.59 0.80"}, {"nucleus": "⁴³Ca", "count": 1, "role": "the defect's own", "place_Å": "-0.90 -0.76 -1.10", "from_the_nearest_atom_with_the_most_spin_Å": 2.3, "neighbours": "6 O at 2.12 to 2.32 Å", "spin_on_each_atom": {"HSE06": -0.001, "DD-PBE0": -0.001, "r²SCAN": -0.002, "PBEsol": -0.002}, "spin_in_its_sphere_in_HSE06": {"s": -0.001, "d": -0.001}, "isotropic_a_MHz": {"HSE06": 2.09, "DD-PBE0": 2.04, "r²SCAN": 2.56, "PBEsol": 1.93}, "axial_b_MHz": {"HSE06": -0.52, "DD-PBE0": -0.54, "r²SCAN": -0.38, "PBEsol": -0.18}, "principal_values_in_HSE06_MHz": [2.64, 2.58, 1.05], "axis_of_b_in_HSE06": "0.16 0.85 0.49", "quadrupole_coupling_eQVzz/h_MHz": {"HSE06": -4.13, "DD-PBE0": -4.16, "r²SCAN": -3.87, "PBEsol": -3.47}, "η_in_HSE06": 0.25}, {"nucleus": "¹⁷O", "count": 1, "role": "the one with the most spin in HSE06", "place_Å": "-0.44 -2.62 -2.37", "neighbours": "2 Ga at 1.90 to 2.06 Å and 1 Ca at 2.30 Å", "spin_on_each_atom": {"HSE06": 0.844, "DD-PBE0": 0.857, "r²SCAN": 0.703, "PBEsol": 0.511}, "spin_in_its_sphere_in_HSE06": {"s": 0.013, "p": 0.672}, "isotropic_a_MHz": {"HSE06": -55.6, "DD-PBE0": -57.0, "r²SCAN": -90.6, "PBEsol": -24.5}, "core's_part_of_a_in_HSE06_MHz": 106, "axial_b_MHz": {"HSE06": -125, "DD-PBE0": -127, "r²SCAN": -106, "PBEsol": -74.7}, "principal_values_in_HSE06_MHz": [-306, 71.0, 67.9], "axis_of_b_in_HSE06": "0.99 -0.06 -0.12", "quadrupole_coupling_eQVzz/h_MHz": {"HSE06": -14.1, "DD-PBE0": -14.3, "r²SCAN": -11.2, "PBEsol": -6.85}, "η_in_HSE06": 0.58}, {"nucleus": "⁶⁹Ga", "count": 1, "place_Å": "-1.03 -2.32 -4.16", "from_the_nearest_atom_with_the_most_spin_Å": 1.9, "neighbours": "4 O at 1.81 to 1.90 Å", "spin_on_each_atom": {"HSE06": -0.005, "DD-PBE0": -0.005, "r²SCAN": -0.006, "PBEsol": -0.003}, "spin_in_its_sphere_in_HSE06": {"s": -0.004, "p": -0.009, "d": 0.005}, "isotropic_a_MHz": {"HSE06": -74.5, "DD-PBE0": -73.9, "r²SCAN": -74.4, "PBEsol": -54.0}, "axial_b_MHz": {"HSE06": 1.91, "DD-PBE0": 1.96, "r²SCAN": 1.5, "PBEsol": 1.58}, "principal_values_in_HSE06_MHz": [-77.4, -75.4, -70.7], "axis_of_b_in_HSE06": "-0.42 -0.01 0.91", "quadrupole_coupling_eQVzz/h_MHz": {"HSE06": 36.4, "DD-PBE0": 36.9, "r²SCAN": 31.9, "PBEsol": 27.8}, "η_in_HSE06": 0.21}, {"nucleus": "⁶⁹Ga", "count": 1, "place_Å": "-0.87 -3.95 -0.85", "from_the_nearest_atom_with_the_most_spin_Å": 2.06, "neighbours": "6 O at 1.93 to 2.06 Å", "spin_on_each_atom": {"HSE06": -0.005, "DD-PBE0": -0.005, "r²SCAN": -0.006, "PBEsol": -0.004}, "spin_in_its_sphere_in_HSE06": {"s": -0.003, "p": -0.005}, "isotropic_a_MHz": {"HSE06": -45.4, "DD-PBE0": -44.7, "r²SCAN": -44.9, "PBEsol": -37.2}, "axial_b_MHz": {"HSE06": -0.56, "DD-PBE0": -0.56, "r²SCAN": -0.57, "PBEsol": -0.3}, "principal_values_in_HSE06_MHz": [-46.6, -45.4, -44.3], "quadrupole_coupling_eQVzz/h_MHz": {"HSE06": 14.5, "DD-PBE0": 14.8, "r²SCAN": 12.1, "PBEsol": 9.81}, "η_in_HSE06": 0.72}, {"nucleus": "¹⁷O", "count": 1, "place_Å": "1.89 -3.78 -3.35", "from_the_nearest_atom_with_the_most_spin_Å": 2.78, "neighbours": "3 Ga at 1.84 to 1.97 Å", "spin_on_each_atom": {"HSE06": 0.067, "DD-PBE0": 0.062, "r²SCAN": 0.109, "PBEsol": 0.119}, "spin_in_its_sphere_in_HSE06": {"s": 0.002, "p": 0.061}, "isotropic_a_MHz": {"HSE06": -14.4, "DD-PBE0": -14.4, "r²SCAN": -20.8, "PBEsol": -11.8}, "core's_part_of_a_in_HSE06_MHz": 10.0, "axial_b_MHz": {"HSE06": -12.0, "DD-PBE0": -11.2, "r²SCAN": -18.2, "PBEsol": -18.7}, "principal_values_in_HSE06_MHz": [-38.4, -2.46, -2.18], "axis_of_b_in_HSE06": "0.90 -0.32 -0.29", "quadrupole_coupling_eQVzz/h_MHz": {"HSE06": 4.14, "DD-PBE0": 4.22, "r²SCAN": 3.31, "PBEsol": 3.16}, "η_in_HSE06": 0.52}, {"nucleus": "¹⁷O", "count": 1, "place_Å": "-2.74 -3.77 -1.36", "from_the_nearest_atom_with_the_most_spin_Å": 2.76, "neighbours": "3 Ga at 1.86 to 1.95 Å", "spin_on_each_atom": {"HSE06": 0.041, "DD-PBE0": 0.038, "r²SCAN": 0.061, "PBEsol": 0.072}, "spin_in_its_sphere_in_HSE06": {"s": 0.001, "p": 0.037}, "isotropic_a_MHz": {"HSE06": -8.38, "DD-PBE0": -8.59, "r²SCAN": -10.2, "PBEsol": -5.86}, "core's_part_of_a_in_HSE06_MHz": 6.09, "axial_b_MHz": {"HSE06": -7.62, "DD-PBE0": -7.25, "r²SCAN": -10.6, "PBEsol": -11.5}, "principal_values_in_HSE06_MHz": [-23.6, -0.92, -0.61], "axis_of_b_in_HSE06": "0.73 0.38 -0.57", "quadrupole_coupling_eQVzz/h_MHz": {"HSE06": 6.67, "DD-PBE0": 6.69, "r²SCAN": 6.12, "PBEsol": 5.81}, "η_in_HSE06": 0.17}, {"nucleus": "⁶⁹Ga", "count": 1, "place_Å": "2.25 -5.32 -4.53", "from_the_nearest_atom_with_the_most_spin_Å": 4.38, "neighbours": "6 O at 1.94 to 2.08 Å", "spin_on_each_atom": {"HSE06": 0.0, "DD-PBE0": 0.0, "r²SCAN": 0.0, "PBEsol": 0.0}, "spin_in_its_sphere_in_HSE06": {"s": -0.001, "d": 0.001}, "isotropic_a_MHz": {"HSE06": -9.97, "DD-PBE0": -9.12, "r²SCAN": -16.0, "PBEsol": -12.4}, "axial_b_MHz": {"HSE06": 0.8, "DD-PBE0": 0.77, "r²SCAN": 0.89, "PBEsol": 0.83}, "principal_values_in_HSE06_MHz": [-10.9, -10.6, -8.37], "axis_of_b_in_HSE06": "-0.15 0.79 0.60", "quadrupole_coupling_eQVzz/h_MHz": {"HSE06": 11.4, "DD-PBE0": 11.4, "r²SCAN": 11.1, "PBEsol": 11.0}, "η_in_HSE06": 0.21}], "agreement_between_methods": {"about": "Each is against HSE06. The overlap is 1 − Σ|s − s′|/Σ(|s| + |s′|) over all atoms, and is 1 where their spins are the same. The counts and the mean are over the shells above that have a principal value of 5 MHz or more in HSE06, and the mean is of the changes' sizes, in the principal value whose axis lies nearest to that of HSE06's largest. DD-PBE0 has nearly HSE06's share of exact exchange in this host, so their agreement is little test.", "DD-PBE0": {"overlap_of_the_atoms'_spins": 0.99, "shells_with_the_same_sign_of_a": "6 of 6", "same_strongest_shell": true, "mean_change_in_the_largest_principal_value_percent": 3}, "r²SCAN": {"overlap_of_the_atoms'_spins": 0.86, "shells_with_the_same_sign_of_a": "6 of 6", "same_strongest_shell": true, "mean_change_in_the_largest_principal_value_percent": 24}, "PBEsol": {"overlap_of_the_atoms'_spins": 0.67, "shells_with_the_same_sign_of_a": "6 of 6", "same_strongest_shell": true, "mean_change_in_the_largest_principal_value_percent": 27}}, "host_crystal": {"space_group": "C2/m", "primitive_cell_Å": ["0.0000 3.0398 0.0000", "-1.3888 0.0000 5.6410", "6.1283 -1.5199 0.0022"], "supercell_matrix": [[-2, -2, -1], [-4, 1, 0], [1, -1, -2]], "nearest_image_Å": 12.6}, "run_times": ["a rough start in PBEsol or PBEsol+U, an HSE06 relaxation, and the couplings in HSE06 and then in the three other methods, in VASP (170 atoms): 9,123 s on 32 vCPUs (AMD EPYC)."]}